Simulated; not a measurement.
{"formula": "HgIn2Se3", "space_group": "C2/m", "property": "electric field gradients and quadrupole couplings", "method": {"name": "r²SCAN+rVV10", "program": "dft", "known_error": "These runs use's own PAW data, which differ from the ground state's."}, "notes": ["The gradients are for atoms at rest. Vzz is the tensor's principal value of largest size. A coupling is the size of eQVzz/h, for the isotope's tabulated quadrupole moment Q (Stone, IAEA, INDC(NDS)-0833, 2021). A site's number counts its element's sites in the structure's order.", "Spin–orbit coupling is left out, which can move the gradients at and beside Hg and In. In our tests it moved some heavy elements' by next to nothing, and Bi's in Bi₂Se₃ by over half.", "We haven't compared a gradient at Hg with measurement, so the known error doesn't cover it.", "The remaining notes are on the crystal's structure and ground state.", "The gap in r²SCAN+rVV10 is typically 20 to 30% too narrow, by our tests."], "caution": "Some of these results are doubtful; see the notes after them.", "values": {"sites": {"Hg": {"Vzz_1e21_V_per_m2": -39.5, "asymmetry": 0.45, "Vzz_axis": "along c (towards a neighbouring In)", "isotope": "201Hg", "quadrupole_coupling_size_MHz": 370, "highest_NQR_line_MHz": 191}, "In1": {"Vzz_1e21_V_per_m2": -8.27, "asymmetry": 0.43, "isotope": "115In", "quadrupole_coupling_size_MHz": 154, "highest_NQR_line_MHz": 25.3}, "In2": {"Vzz_1e21_V_per_m2": -4.1, "asymmetry": 0.39, "isotope": "115In", "quadrupole_coupling_size_MHz": 76.4, "highest_NQR_line_MHz": 12.6}, "Se1": {"Vzz_1e21_V_per_m2": 7.17, "asymmetry": 0.99}, "Se2": {"Vzz_1e21_V_per_m2": 5.75, "asymmetry": 0.61}, "Se3": {"Vzz_1e21_V_per_m2": -24.5, "asymmetry": 0.38}}}, "structure": {"cell": {"a": 20.831, "b": 4.061, "c": 8.884, "beta": 94.36}, "sites": [["Hg", "4i", 0.1821, 0, 0.4397], ["In", "4i", 0.2033, 0, 0.7406], ["In", "4i", 0.4552, 0, 0.3291], ["Se", "4i", 0.0855, 0, 0.8438], ["Se", "4i", 0.2255, 0, 0.1617], ["Se", "4i", 0.4213, 0, 0.6054]], "relaxed_in": "r²SCAN+rVV10", "starting_structure": "a calculated one from the Alexandria database"}, "ground_state": {"method": "r²SCAN+rVV10", "program": "dft", "energy_above_hull_meV_per_atom": 56, "magnetic_order": "none"}, "notes_on_the_results": {"notes": ["Where the asymmetry is near 1, Vzz's sign and axis say little."]}, "run_times": {"this_property": ["r²SCAN+rVV10 single point with electric field gradients (12 atoms, 135 k-points): 35 s on 4 vCPUs (Intel Xeon)."]}}